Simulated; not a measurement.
{"formula": "C10H24AlNO", "space_group": "P-1", "property": "band gap", "method": {"name": "HSE06, without phonons or spin–orbit coupling, but for the values that name the coupling", "program": "dft", "known_error": "In our tests on crystals of molecules or rare-gas atoms, HSE06's gap was 2 to 4.6 eV narrower than our G₀W₀'s and 3.8 narrower than one measured band gap, though 0.3 above one edge of absorption."}, "notes": ["HSE06's band edges were sought on its k-mesh, at points where the ground state's bands lie at or near their edges, and where its own levels pointed to a narrower gap. So a place that symmetry doesn't fix is usually taken from those bands, and is only rough.", "Coordinates of k are in the reciprocal axes of the conventional cell."], "caution": "The crystal's structure or ground state is in some doubt; see the notes after the results.", "values": {"band_gap_eV": 5.5, "gap_type": "indirect", "valence_top_at": "near k = (0.2, 0.6, 0.2)", "conduction_bottom_at": "Γ", "least_direct_gap_eV": 5.54, "least_direct_gap_at": "Γ", "band_gap_with_spin_orbit_eV": 5.49}, "structure": {"cell": {"a": 8.448, "b": 8.864, "c": 9.529, "alpha": 69.25, "beta": 77.39, "gamma": 61.52}, "sites": [["N", "2i", -0.0198, 0.2755, 0.0525], ["H", "2i", 0.1152, 0.1437, 0.4979], ["H", "2i", 0.1473, 0.7775, 0.7292], ["H", "2i", 0.0648, 0.4027, 0.5988], ["H", "2i", 0.2019, 0.5487, 0.8298], ["H", "2i", 0.2863, -0.0713, 0.5768], ["H", "2i", 0.1998, 0.4626, 0.3172], ["H", "2i", 0.1528, 0.3543, 0.7695], ["H", "2i", 0.1166, 0.3753, 0.121], ["H", "2i", 0.1711, 0.1454, 0.2206], ["H", "2i", 0.291, 0.664, 0.8832], ["H", "2i", 0.144, 0.663, 0.4815], ["H", "2i", 0.321, 0.4929, 0.1419], ["H", "2i", 0.3401, 0.1104, 0.4861], ["H", "2i", 0.2563, 0.2069, 0.0307], ["H", "2i", 0.2985, 0.3261, 0.6065], ["H", "2i", 0.1956, 0.8488, 0.4092], ["H", "2i", 0.4305, 0.8531, 0.806], ["H", "2i", 0.3876, 0.0185, 0.89], ["H", "2i", 0.4271, 0.4191, 0.3102], ["H", "2i", 0.4324, 0.7251, 0.0471], ["H", "2i", 0.3781, 0.8844, 0.1414], ["H", "2i", 0.3707, 0.6287, 0.4531], ["H", "2i", 0.4976, 1.0256, 0.7094], ["H", "2i", 0.4737, 0.3414, 0.7801], ["Al", "2i", 0.0087, 0.8859, 0.1575], ["C", "2i", 0.1736, 0.6777, 0.8408], ["C", "2i", 0.2374, 0.0721, 0.5598], ["C", "2i", 0.2109, 0.114, 0.7085], ["C", "2i", 0.179, 0.3102, 0.6694], ["C", "2i", 0.1409, 0.2472, 0.1101], ["C", "2i", 0.2475, 0.7043, 0.2452], ["C", "2i", 0.2997, 0.5102, 0.2538], ["C", "2i", 0.2373, 0.7126, 0.4056], ["C", "2i", 0.3902, 0.996, 0.7839], ["C", "2i", 0.4032, 0.7468, 0.1577], ["O", "2i", 0.013, 0.106, 0.0357]], "relaxed_in": "r²SCAN+rVV10", "starting_structure": "a measured one from the Crystallography Open Database"}, "ground_state": {"method": "r²SCAN+rVV10", "program": "dft", "energy_above_hull_meV_per_atom": 199, "band_gap_eV": 4.55, "magnetic_order": "none"}, "notes_on_the_results": {"notes": ["The gap with spin–orbit coupling is HSE06's, less the 0.01 eV that the coupling takes from the gap in r²SCAN on this structure.", "The remaining notes are on the crystal's structure and ground state.", "The crystal's relaxation moved far from the starting structure.", "Its volume ends 10% smaller than in the measured structure from which it began. The calculation leaves out thermal and zero-point expansion."]}, "run_times": {"this_property": ["HSE06 single point with band energies (74 atoms, 12 k-points, bands at 8 k-points): 21 s on 16 vCPUs (AMD EPYC).", "r²SCAN single point, 2 runs (74 atoms): 5 s (18 k-points) and 19 s (80 k-points) on 16 vCPUs (AMD EPYC).", "r²SCAN single point with band energies, 3 runs (74 atoms, 18 k-points): from 10 s (bands at 15 k-points) to 30 s (bands at 97 k-points) on 16 vCPUs (AMD EPYC), summing to 56 s.", "r²SCAN+SOC single point with band energies (74 atoms, 18 k-points, with a search for the band edges over many further k-points): 23 s on 16 vCPUs (AMD EPYC).", "Together these used 33 vCPU-minutes.", "Of these, the runs added for a study of the band edges with spin–orbit coupling (methods run: r²SCAN, r²SCAN+SOC) used 27 vCPU-minutes.", "A calculation may also rest on runs that weren't added for it."]}}